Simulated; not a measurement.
{"material": "amorphous Hf₆₅Si₃₅ oxynitride with 50% N", "nominal_atomic_percent": {"Hf": 25.0, "N": 30.77, "O": 30.77, "Si": 13.46}, "how_its_cells_were_made": "The learned potential PET-MAD-S 1.6 cooled 6 melts of about 104 atoms (starting temperature 4300 to 4500 K) at 96 to 98 K/ps, with its pressure corrected to DFT's, to 45% of their starting temperature, and then to 300 K in a few ps. VASP, in r²SCAN+rVV10 without spin, then relaxed each glass's atoms and volume at 0 K. Springs kept the hot anions from pairing. So fast a quench leaves more disorder than a real glass has, and the composition may really crystallise or unmix.", "cell": "Number 5 of 6. One cell's values scatter about the glass's.", "atoms_in_the_cell": {"Hf": 26, "N": 32, "O": 32, "Si": 14}, "structure": {"method": "A learned potential's quench, last relaxed in r²SCAN+rVV10 by our DFT code.", "cubic_cell_side_angstrom": 10.955, "positions_angstrom": {"Hf": [[9.79, 7.22, 2.36], [2.0, 7.38, 2.24], [9.57, 3.91, 4.52], [0.77, 2.1, 0.92], [1.56, 0.23, 6.94], [8.69, 3.13, 1.13], [9.11, 0.11, 9.39], [2.98, 10.65, 1.59], [6.13, 3.77, 10.07], [8.24, 6.05, 10.29], [4.57, 6.47, 0.08], [8.89, 8.02, 7.2], [9.92, 3.33, 9.11], [6.05, 0.69, 10.42], [1.02, 5.18, 10.87], [1.42, 3.67, 6.25], [2.79, 2.35, 9.22], [3.19, 9.06, 4.83], [4.17, 6.17, 5.14], [6.33, 4.81, 2.49], [3.99, 2.61, 1.32], [2.3, 7.47, 7.89], [6.88, 1.92, 4.11], [3.77, 1.67, 4.82], [1.49, 4.33, 3.12], [7.23, 2.37, 7.3]], "N": [[4.86, 6.13, 7.16], [10.81, 10.07, 10.29], [4.89, 10.34, 9.05], [2.45, 2.13, 7.14], [9.86, 4.73, 10.82], [7.68, 7.71, 5.49], [10.82, 2.67, 5.57], [9.5, 1.72, 7.94], [2.3, 7.28, 5.67], [2.93, 10.91, 5.48], [6.48, 8.37, 7.8], [6.85, 9.34, 2.37], [4.9, 8.11, 5.19], [8.53, 6.05, 3.32], [7.85, 10.52, 10.91], [1.07, 6.38, 9.11], [2.68, 9.63, 10.7], [3.0, 9.01, 2.84], [1.7, 9.34, 8.04], [4.96, 0.31, 1.25], [4.01, 7.62, 9.15], [6.17, 6.02, 9.65], [10.76, 7.16, 6.66], [2.14, 3.75, 1.26], [9.19, 6.64, 8.65], [7.25, 2.34, 10.95], [4.64, 2.35, 10.21], [8.35, 1.96, 5.51], [5.25, 8.45, 0.24], [7.01, 0.66, 8.4], [0.41, 5.15, 4.8], [7.56, 0.76, 2.51]], "O": [[8.06, 7.51, 0.8], [0.25, 7.66, 3.85], [7.96, 3.83, 8.8], [7.9, 3.48, 3.11], [5.28, 3.1, 3.02], [10.63, 3.11, 2.49], [2.31, 3.11, 4.42], [6.27, 10.2, 6.26], [5.35, 0.39, 3.93], [3.09, 1.39, 2.82], [9.08, 9.73, 7.98], [3.28, 4.38, 8.74], [5.77, 6.71, 1.86], [0.79, 0.09, 1.69], [5.61, 3.58, 7.94], [2.54, 1.41, 0.29], [10.7, 0.1, 6.11], [0.39, 5.89, 1.9], [1.55, 0.67, 9.03], [8.32, 4.96, 5.7], [2.92, 5.85, 3.37], [5.64, 2.2, 5.73], [1.02, 3.27, 9.94], [2.63, 6.49, 0.56], [7.45, 4.74, 0.8], [6.1, 5.63, 4.4], [4.93, 4.51, 0.84], [9.95, 1.91, 10.84], [3.58, 4.37, 6.08], [9.54, 9.62, 1.94], [10.83, 4.51, 7.69], [0.48, 8.31, 1.26]], "Si": [[6.29, 8.55, 6.0], [8.09, 10.35, 1.61], [5.51, 7.06, 8.42], [4.19, 9.14, 10.01], [5.98, 10.84, 2.52], [10.7, 6.15, 8.06], [9.84, 1.48, 6.25], [4.36, 4.55, 7.53], [10.9, 9.82, 0.98], [6.15, 10.19, 7.93], [7.67, 6.17, 4.78], [1.44, 10.05, 9.58], [0.65, 6.8, 5.23], [6.5, 8.09, 1.3]]}}, "density": {"method": "The volume that VASP's r²SCAN+rVV10 gave after the learned potential's quench.", "known_error": "It was 4% from the measured density (root mean square) in 45 oxide glasses and dense films.", "g_per_cm3": 7.57}, "thermal_conductivity": {"method": "Calculated by the harmonic theory of Allen and Feldman, in r²SCAN+rVV10 without spin, by our plane-wave PAW DFT code. That relaxed the cell's atoms again at its volume, to 0.003 eV/Å, and found its force constants by perturbation theory, at 500 eV and Γ. They were interpolated to 4×4×4 wavevectors, with the long-ranged forces of the Born charges. A mode's diffusivity sums its couplings to the others by the heat flux, and we gave that sum's delta function a Gaussian's standard deviation of 1.3 meV, which is four spacings of the lower half of the modes. The modes have Bose–Einstein statistics, and the structure is frozen at every temperature. Anharmonicity, the long free paths of sound waves, any electrons' heat and a film's interfaces are left out.", "known_error": "It usually reads low, and it failed its check on films. For about 55 bulk oxide glasses at room temperature, it gave a median 0.8 of the measured value, and 0.65 to 1.1 for eight in ten. About a quarter of those were measured as diffusivities, which we multiplied by our own heat capacities. For 19 oxide and nitride films the median was 0.8 too, but that range was 0.5 to 1.6, and it predicted the changes between one laboratory's films no better than assuming none. In–Zn and In–Ga–Zn oxides read 0.45 to 0.75, and no oxide of Hf or Zr could be checked. Other temperatures are nearly unchecked, and the cold values can be much lower still, as Si₃N₄'s was at 100 K.", "at_300_k_w_per_m_k": 0.684, "along_x_y_and_z_at_300_k_w_per_m_k": [0.747, 0.644, 0.663], "by_temperature_w_per_m_k": {"100 K": 0.332, "150 K": 0.455, "200 K": 0.553, "250 K": 0.628, "300 K": 0.684, "400 K": 0.76, "500 K": 0.805, "600 K": 0.833}}, "dielectric_response": {"method": "Perturbation theory in r²SCAN+rVV10 by our DFT code, on a shifted 2×2×2 mesh, with the ions' part from the harmonic modes at Γ. One soft mode can dominate that part in a cell.", "known_error": "These weren't themselves checked against measurements. In 356 oxide cells both constants were a median 2% above those of a method in VASP, whose static constant erred by about 25% against measured oxides. That one was 1.6 to 1.8 times too high for five of nine films with much La or Zr, and only 0.4 to 0.6 of the four highest measured constants, those of Nb₂O₅, SrTa₂O₆, LaLuO₃ and a bismuth borate.", "electronic_dielectric_constant": 4.84, "static_dielectric_constant": 16.3, "mean_born_charges_e": {"Hf": 4.73, "N": -2.88, "O": -2.42, "Si": 3.35}}, "run_times": ["r²SCAN+rVV10 relaxation, perturbation theory with a field and Allen–Feldman sums in our DFT code (104 atoms): 863 s on 16 vCPUs (AMD EPYC)."]}